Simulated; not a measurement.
{"formula": "CrSiPO", "space_group": "P4/nmm", "property": "lattice thermal conductivity", "of": {"temperature_K": 300}, "method": {"name": "harmonic phonons by finite displacements in r²SCAN", "program": "Our DFT code for the forces and phonopy 4.13 for the interpolation, with our own scripts for the force constants and sums", "known_error": "In our tests of r²SCAN, 11 of 136 crystals with a measured structure had an imaginary mode, and in 7 crystals whose lowest mode was at 20i to 73i cm⁻¹, VASP's lay within 9 cm⁻¹ of it."}, "notes": ["The electrons are smeared by 0.15 eV, which weakens any anomaly that comes from the Fermi surface.", "The modes are counted in a larger cell than the crystal's primitive one, and each wave holds several of the crystal's own. So Γ, the zone's boundary and a wave that doubles the cell are here the larger cell's, and no frequency counts as the crystal's value at one of those.", "The k-points can move a metal's low modes far: in our tests a denser mesh raised one by half in one metal, and made a large imaginary one real in another.", "Wavevectors q are in the reciprocal axes of the conventional cell.", "The remaining notes are on the crystal's structure and ground state.", "r²SCAN can give a metal moments that are too large, or that the real one lacks, and can choose the wrong order."], "caution": "Some of these results are doubtful; see the notes after them.", "values": {"conductivity_W_per_m_K": null}, "structure": {"origin_choice": 2, "cell": {"a": 4.035, "c": 8.006}, "sites": [["Cr", "2c", 0.25, 0.25, 0.5314], ["Si", "2a", 0.75, 0.25, 0], ["P", "2c", 0.25, 0.25, 0.8554], ["O", "2b", 0.75, 0.25, 0.5]], "relaxed_in": "r²SCAN", "starting_structure": "a calculated one from the Open Quantum Materials Database"}, "ground_state": {"method": "r²SCAN", "program": "our DFT code", "energy_above_hull_meV_per_atom": 685, "magnetic_order": "antiferromagnetic"}, "notes_on_the_results": {"notes": ["No conductivity was calculated, since the Boltzmann equation needs every phonon to be real.", "There are imaginary modes at 4 of the 8 wavevectors that were calculated. The lowest calculated mode is 51i cm⁻¹ at q = (1/4, 1/4, 0). It has 51% of its kinetic energy on Si and 48% on P. Si moves furthest. So in r²SCAN the crystal would distort at 0 K, but that functional can invent such a mode in a magnetic metal. In our test it gave a stable ferromagnet (hcp Co) a mode of about 250i cm⁻¹ in two codes, where PBEsol has a real one at 266 cm⁻¹.", "The remaining notes are on the crystal's structure and ground state.", "The crystal's relaxation moved far from the starting structure.", "Another structure of this formula, one from OQMD in space group Pmc2_1, lies 292 meV per atom below the crystal.", "In its magnetic order, a distortion strains the crystal by up to 0.4%, which is averaged out in the structure that is given."]}, "run_times": {"this_property": ["Our DFT code, r²SCAN single point, 107 runs (spin-polarised): from 39 s (32 atoms, 96 k-points) to 8.8 min (64 atoms, 128 k-points) on 16 vCPUs, summing to 5.1 h.", "phonopy, phonon spectrum and thermal properties from given force constants (16 atoms): 1 s on 4 vCPUs (AMD EPYC).", "phonopy, phonon density of states from given force constants (16 atoms): 1 s on 4 vCPUs (AMD EPYC).", "Together these used 82 vCPU-hours."]}}